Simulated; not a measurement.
{"formula": "Ti3MoIn2", "space_group": "Cmmm", "property": "optical response and colour of a metal", "method": {"name": "r²SCAN", "program": "dft", "known_error": "In our tests on 21 metals, its reflectance near 633 nm missed the measured one by 4 percentage points in the median, but by 19 to 28 in copper, TiN and AuAl₂, and in an earlier test by 38 in VN."}, "notes": ["The spectrum is that of independent particles, without local fields or spin–orbit coupling. The free electrons' damping isn't calculated, but taken as 0.1 eV. The transitions between bands are smeared by 0.1 eV, and their lifetimes, which would smooth peaks and dips, are left out.", "A reflectance is a flat surface's at normal incidence, and the colour is that of its mirror reflection in daylight. They and ε are means over polarisations. The film is free-standing and has that mean ε, and the sunlight is AM1.5G. The sphere is far smaller than the wavelength, and a value for a range is a mean over photon energy.", "The lowest plasmon is taken as the first energy at which ε₁ rises through zero with an ε₂ under 2, or under 5 if that zero is sharp. The strongest peak of energy loss can lie far higher. Over 8 eV ε₁ often grazes zero, so the plasmon can be many eV wide, and another zero could have counted. Its energy hasn't been tested against measurement."], "values": {"unscreened_plasma_energy_of_free_electrons_eV": 1.75, "least_unscreened_plasma_energy_over_polarisations_eV": 1.64, "polarisation_of_plasmon_and_onset": "along a", "lowest_plasmon_eV": 14.48, "interband_onset_eV": null, "reflectance_percent": {"450 nm": 53, "550 nm": 56, "633 nm": 55, "650 nm": 54}, "permittivity_at_633_nm": {"ε1": 11, "ε2": 28}, "interband_ε2": {"0.5 eV": 47, "0.75 eV": 38, "1 eV": 28, "1.25 eV": 26, "1.5 eV": 26, "2 eV": 28, "3 eV": 21, "5 eV": 11}, "colour_CIELAB": {"L*": 79, "a*": 1, "b*": 2, "C*": 2}, "sunlight_absorbed_by_an_opaque_piece_percent": 45, "daylight_through_a_10_nm_film_percent": 17, "width_of_hyperbolic_range_eV": 0.0, "absorption_of_a_small_sphere_in_water_um2_per_um3": {"400 to 700 nm": 10, "700 to 1350 nm": 3.6}, "mean_interband_ε2_from_800_to_2500_nm": 32}, "structure": {"cell": {"a": 4.662, "b": 13.908, "c": 6.584}, "sites": [["Ti", "4k", 0, 0, 0.2401], ["Ti", "8n", 0, 0.3246, 0.223], ["Mo", "4i", 0, 0.1634, 0], ["In", "2b", 0.5, 0, 0], ["In", "2c", 0.5, 0, 0.5], ["In", "4j", 0, 0.1646, 0.5]], "relaxed_in": "r²SCAN", "starting_structure": "a calculated one from the Alexandria database"}, "ground_state": {"method": "r²SCAN", "program": "dft", "energy_above_hull_meV_per_atom": 20, "magnetic_order": "none"}, "notes_on_the_results": {"notes": ["The free electrons' plasma energy is 1.75 eV (1.9 along a, 1.6 along b and 1.7 along c). The plasmon is given for light polarised along a, where the crystal conducts best. That polarisation's ε₁ first rises through zero at 0.21 eV, but with an ε₂ of 93 that is too damped to count as a plasmon. The lowest zero that is sharp, or has little loss, is the plasmon at 14.48 eV.", "For light polarised along a, the ε₂ of the transitions between bands is already over 1 at 0.3 eV, the lowest energy that is looked at, so no onset is given. A clear window, in which it stays under 1 just above the plasmon, is looked for only where the plasmon lies under 5 eV.", "The absorption of a small sphere of it in water has no strong, clear peak between 0.5 and 5 eV, but rises to 50 μm² per μm³ by 5 eV. The sphere's plasmon needs ε₁ near −3.5 and a small ε₂.", "From 2.76 eV to 3.63 eV, ε₁ is negative for one polarisation and positive for another. But to count as hyperbolic it has to be larger in size than ε₂ in both, and no such range is 0.05 eV wide. Within that stretch it comes nearest at 3.00 eV, where ε is −1.6 + 18i along a, 1.9 + 21i along b and 3.7 + 23i along c."]}, "run_times": {"this_property": ["r²SCAN single point with independent-particle optics (12 atoms, 320 k-points, 80-point k-mesh for the optics, 180 bands, k·p interpolation between the k-points): 2.2 min on 4 vCPUs (AMD EPYC)."]}}